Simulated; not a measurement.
{"formula": "La2Pt4AuSn3", "space_group": "P-4m2", "property": "relaxed structure and formation energy", "method": {"name": "r²SCAN", "program": "our DFT code", "known_error": "On alloys and other crystals with few anions or none in our tests, it missed measured formation enthalpies by 0.05 eV per atom and volumes by 1.5% on average. Its competing phases and elements may have used any of our builds. Put on one zero, their energies agreed within 0.13 meV per atom in nine of ten, but about one magnetic run in fifty ended in another state."}, "notes": ["A learned potential took the relaxation's first steps, and DFT finished it. No distortion of lower symmetry was looked for, except any that an order of spins or orbitals brings, so the crystal may be unstable against one.", "The values with spin–orbit coupling rest on a further run, with no atom moved. All the others leave it out. In our tests on six compounds, our DFT code and VASP differed by 0.01 eV per atom on average in the coupling's effect on the formation energy.", "The hull is built from a list of measured and predicted phases of these elements, in the same method. Most of those were relaxed by a learned potential and then loosely by DFT, which in a few left the potential's cell as it was.", "In our tests the cohesive energies of 22 transition metals missed by 0.4 eV per atom on average, and a compound carries its elements' errors in proportion.", "The states at the Fermi level are averaged over about 0.1 eV.", "A label such as Pt1 counts that element's sites, in the structure's order.", "The formation energy is relative to double hcp La, fcc Pt, fcc Au and grey Sn.", "Our list of phases has no other structure of this formula, so none was compared.", "r²SCAN puts grey tin, the reference for Sn, about 0.1 eV per atom too far below white tin, the metal (against the real difference in Mehl et al., arXiv:2010.07168). So a metal's formation energy can be about 0.1 eV too high for each Sn atom, as our fit to measured intermetallics also finds, with a wide scatter. That changes its energy above the hull only where elemental Sn is a competing phase."], "structure": {"cell": {"a": 4.544, "c": 10.857}, "sites": [["La", "2g", 0, 0.5, 0.2574], ["Pt", "1a", 0, 0, 0], ["Pt", "1b", 0.5, 0.5, 0], ["Pt", "2g", 0, 0.5, 0.6367], ["Au", "1c", 0.5, 0.5, 0.5], ["Sn", "1d", 0, 0, 0.5], ["Sn", "2g", 0, 0.5, 0.8737]], "relaxed_in": "r²SCAN", "before_relaxation": {"source": "a calculated one from the Alexandria database", "space_group": "P-4m2", "cell": {"a": 4.562, "c": 10.96}, "sites": [["La", "2g", 0, 0.5, 0.2586], ["Pt", "1a", 0, 0, 0], ["Pt", "1b", 0.5, 0.5, 0], ["Pt", "2g", 0, 0.5, 0.6385], ["Au", "1c", 0.5, 0.5, 0.5], ["Sn", "1d", 0, 0, 0.5], ["Sn", "2g", 0, 0.5, 0.8739]]}}, "values": {"formation_energy_eV_per_atom": -0.89, "energy_above_hull_meV_per_atom": 59, "cohesive_energy_eV_per_atom": 5.27, "band_gap_eV": 0.0, "states_at_fermi_level_per_eV_per_atom": 0.49, "unenhanced_sommerfeld_coefficient_mJ_per_K2_per_mol_of_atoms": 1.15, "density_g_per_cm3": 11.94, "volume_Å3_per_atom": 22.41, "magnetic_order": "none", "formation_energy_with_spin_orbit_eV_per_atom": -0.866, "band_gap_with_spin_orbit_eV": 0.0, "states_at_fermi_level_with_spin_orbit_per_eV_per_atom": 0.5, "dimensions_of_bonding": 3, "is_polar": false, "nearest_neighbours_Å": {"Pt–Sn": 2.57, "Pt–Au": 2.71, "La–Pt": 3.41}, "neighbours": {"La": "8 Pt (4 at 3.41 and 4 at 3.60 Å), 2 Au at 3.48 Å and 6 Sn (2 at 3.48 and 4 at 3.51 Å) [1 more Sn at 4.17 Å]", "Pt1 and Pt2": "4 Sn at 2.65 Å, 4 Pt at 3.21 Å and 4 La at 3.60 Å", "Pt3": "3 Sn (1 at 2.57 and 2 at 2.71 Å), 2 Au at 2.71 Å and 4 La at 3.41 Å", "Au": "4 Pt at 2.71 Å, 4 Sn at 3.21 Å and 4 La at 3.48 Å [distorted cuboctahedron]", "Sn1": "4 Pt at 2.71 Å, 4 Au at 3.21 Å and 4 La at 3.48 Å [distorted cuboctahedron]", "Sn2": "5 Pt (1 at 2.57 and 4 at 2.65 Å) and 4 La at 3.51 Å [1 more La at 4.17 Å]"}, "lowest_mixture_of_other_formulas": [{"formula": "LaPt2Sn2", "space_group": "P2_1/c", "share_of_atoms": 0.563, "formation_energy_eV_per_atom": -0.991, "structure_is_by_analogy": true}, {"formula": "La3Pt8Sn3", "space_group": "C2/m", "share_of_atoms": 0.28, "formation_energy_eV_per_atom": -1.008, "structure_is_by_analogy": true}, {"formula": "La14Au51", "space_group": "P-6", "share_of_atoms": 0.128, "formation_energy_eV_per_atom": -0.712, "structure_is_from": "the Materials Project"}, {"formula": "PtSn", "space_group": "P6_3/mmc", "share_of_atoms": 0.03, "formation_energy_eV_per_atom": -0.607, "structure_is_from": "the Materials Project"}], "energy_above_that_mixture_meV_per_atom": 59}, "notes_on_the_results": {"notes": ["No lower state came from starting with parallel or opposed spins."]}, "run_times": {"relaxation_and_ground_state": ["The learned potential PET-MAD, first guess at the structure, which DFT may not use (10 atoms): 13 s on 4 vCPUs (Intel Xeon).", "Our DFT code, r²SCAN single point, 8 runs: from 11 s (10 atoms, 144 k-points, light settings) to 43 s (10 atoms, 384 k-points) on 4 vCPUs (AMD EPYC), summing to 3.4 min.", "Our DFT code, r²SCAN single point, 2 runs (20 atoms, 72 k-points, spin-polarised, light settings): 19 to 26 s each on 16 vCPUs (AMD EPYC).", "Our DFT code, r²SCAN relaxation (10 atoms, 196 k-points, 6 steps): 19 s on 16 vCPUs (AMD EPYC).", "Our DFT code, r²SCAN single point with band energies (10 atoms, 196 k-points, bands at 121 k-points): 12 s on 16 vCPUs (AMD EPYC).", "Our DFT code, r²SCAN single point with density of states (10 atoms, 147 k-points, 1,176-point k-mesh for the density of states): 17 s on 16 vCPUs (AMD EPYC).", "Our DFT code, r²SCAN+SOC single point with density of states (10 atoms, 147 k-points, 1,176-point k-mesh for the density of states): 42 s on 16 vCPUs (AMD EPYC).", "Together these used 50 vCPU-minutes."]}}